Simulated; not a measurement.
{"formula": "CrAs", "space_group": "P6_3/mmc", "property": "surface energy and work function", "of": {"face": "(0 0 0 1)", "termination": "half a plane of As, with Cr at 1.37 Å beneath it as cut"}, "method": {"name": "r²SCAN on a slab", "program": "dft", "known_error": "In our r²SCAN tests on four faces of Fe and Ni, work functions were 0.25 to 1.0 eV too low, and Fe's mean surface energy matched measurement; other magnets' are untested."}, "notes": ["The slab was started in the crystal's magnetic order, and no other was tried at the face.", "The surface stress is rough: in our test on one face of a metal, it went from 0.8 to 1.9 N/m with the mesh and the thickness.", "The moments are sizes, for each element's outermost atoms, however deep those lie. Each is within a sphere whose radius is about 0.4 of its atom's shortest bond, so a change in that bond at the face changes the value by that alone.", "The cut leaves half of one plane on each side, and a face that ends in a whole plane can have very different values.", "The cut breaks 24.5 Cr–As (2.56 Å) and 8.2 Cr–Cr (2.73 Å) bonds per nm², for the two new faces together.", "The slab is bare and stoichiometric. A learned potential (PET-OMat) chose its cut and starting positions, from which r²SCAN relaxed it, with its middle held. A reconstruction may have been missed, and no other thickness was tried.", "The remaining notes are on the crystal's structure and ground state.", "r²SCAN can give a metal moments that are too large, or that the real one lacks, and can choose the wrong order.", "r²SCAN's large moments on Cr made several metals' volumes over 5% too large in our tests."], "caution": "The crystal's structure or ground state is in some doubt; see the notes after the results.", "structure": {"cell": {"a": 3.759, "c": 5.46}, "sites": [["Cr", "2a", 0, 0, 0], ["As", "2c", "1/3", "2/3", 0.25]], "relaxed_in": "r²SCAN", "starting_structure": "a measured one from the Crystallography Open Database", "slab": {"atoms": 16, "thickness_A": 10.9, "surface_cell": {"a": 3.76, "b": 6.52, "gamma": 90.0}}}, "values": {"surface_energy_J_per_m2": 1.67, "work_function_eV": 5.1, "tensile_surface_stress_averaged_over_directions_N_per_m": 0.5, "outer_atoms_move_out_from_slab_middle_A": {"As": -0.14}, "moment_within_spheres_of_topmost_atoms_μB": {"Cr": 3.08}, "their_moment_within_spheres_in_the_crystal_μB": {"Cr": 2.83}}, "ground_state": {"method": "r²SCAN", "program": "dft", "energy_above_hull_meV_per_atom": 0, "magnetic_order": "antiferromagnetic"}, "notes_on_the_results": {"notes": ["Another cut of this face gives 1.71 J/m², as the mean of its two sides.", "The remaining notes are on the crystal's structure and ground state.", "Its volume ends 7% larger than in the measured structure from which it began, which is beyond the usual error.", "The crystal's relaxation began in space group Pnma with 8 atoms in the primitive cell, and ended within 0.03 Å of the higher symmetry of space group P6_3/mmc."]}, "run_times": {"this_property": ["The learned potential PET-OMat, first guess at the structure, which DFT may not use (8 atoms): 6 s on 4 vCPUs (AMD EPYC).", "The learned potential PET-OMat, screening and relaxations of candidate slabs, 4 runs (at most 96 atoms): from 28 s (1 face) to 2.5 min (13 faces) on 16 vCPUs, summing to 5.0 min.", "r²SCAN relaxation in a fixed cell, 5 runs (spin-polarised, cell with vacuum): from 36 s (16 atoms, 70 k-points, 4 steps) to 2.9 min (32 atoms, 30 k-points, 5 steps) on 16 vCPUs (AMD EPYC), summing to 7.6 min.", "r²SCAN single point, 8 runs (spin-polarised): from 27 s (8 atoms, 1,500 k-points) to 3.6 min (32 atoms, 72 k-points, cell with vacuum) on 16 vCPUs (AMD EPYC), summing to 10 min.", "Together these used 6.2 vCPU-hours.", "These runs were for 5 cuts of its faces together."]}}